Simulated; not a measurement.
{"material": "Cu on Ga₂AsSb(001)", "family": "semiconductors under one contact", "design": {"semiconductor": "Ga2AsSb", "face": "(001)", "contact": "Cu"}, "name": "Cu on Ga₂AsSb(001)", "semiconductor": "Ga2AsSb", "semiconductor_face": "(001)", "contact": "Cu", "contact_structure": "fcc", "contact_space_group": "Fm-3m", "spin": "none, so any magnetic order is left out", "terminating_element": null, "segregated_element": null, "method": "Periodic cells of alternating semiconductor and contact, each with two interfaces and its own orientation of the contact, which takes the strain. The learned potential PET-MAD chose each cell's endings and arrangement. Our DFT code then relaxed all but the semiconductor's middle in r²SCAN (PAW, 480 eV). A barrier joins r²SCAN's Fermi level to the bulk's HSE06 band edges through the electrostatic potential in that middle, with spin–orbit coupling in the valence edge. It and the interface energy are means of the cell's two interfaces. The interface energy is against the bulk semiconductor and the strained contact, whose strain energy is the learned potential's, at the chemical potentials given, which are in the middle of any range that is left free, and against the pure element for any added atoms. That with no reservoir has each cell at the potentials that favour it least, of those that the two crystals allow with the difference between the two mixed elements held as given. A relaxation has settled once its forces are under 0.12 eV/Å and the next step promises under 0.03 eV, or once they are under 0.35 eV/Å and two steps have gained under 0.03 eV.", "check_against_measurements": {"summary": "The calculated electron barriers were compared with 84 published values, for cleanly laid metals and a few silicides on 16 semiconductors, and their difference between two semiconductors under one contact was 0.42 eV off (root mean square), or 0.38 eV without two partly finished cases. Diamond, SiC, GaN and ZnO were then set aside, as their barriers had been 0.6 to 1.2 eV off in separate checks of changing the contact, and on the other eleven it was 0.30 eV off, against 0.58 eV for predicting none, with barriers that were 0.16 eV too low on average, and nearly 0.4 eV on ZnS, ZnTe and CdTe. The difference between two contacts on one III–V crystal was worse than predicting none, and so was that between two nitrides or other such compounds on Si or Ge. On Ge, counting a later comparison, six of the seven contacts that were calculated under 0.35 eV measure 0.49 to 0.60. The ordered alloys, InAs, GaSb, AlSb, AlP, BP, BAs, BeTe, CdSe, the polar faces of CdS, compound contacts on any of these but Si and Ge, hole barriers, interface energies and the effect of changing the face are unchecked.", "properties": {"electron barrier": {"bar": "missed, with an error in a change of 0.42 eV, against a bar of 0.40 and 1.50 for predicting no change, once two partly finished cases are counted", "least_change_taken_as_resolved": "0.45 eV"}}, "failed": {"a barrier's change between two contacts on one III–V crystal": "an error in a change of 0.22 eV, against a bar of 0.40 and 0.17 for predicting no change", "a barrier's change between two nitrides or other such compounds on Si or Ge": "an error in a change of 0.36 eV, against a bar of 0.40 and 0.26 for predicting no change"}}, "notes": ["arsenic's chemical potential is against its layers as r²SCAN relaxed them, which lie much further apart than in grey arsenic", "every interface is clean and at 0 K; the search lets the outer 3 to 4 Å of each crystal mix, which for a reactive metal can take up most or all of the contact, as that may be only 11 Å thick", "the search is short and can miss the lowest arrangement, and the barriers have no image lowering or band bending", "the k-mesh is shifted to leave out the zone's centre, so states at a band's very edge aren't sampled; a negative barrier means that the Fermi level lies in the band, and its size is rough", "VASP supplied the band edges' small steps from the k-mesh to the true extrema, and the spin–orbit shift", "the two mixed elements' chemical potentials differ as the energies of formation of GaAs and GaSb do, or as nearly as the contact allows", "Ga₂AsSb is an ordered crystal, which stands for the alloy with equal parts", "a parent compound's calculated gap is 0.2 to 0.4 eV too narrow, so this crystal's is probably narrower than the real alloy's"], "caution": "Some of these results are doubtful; see the notes after them.", "electron_barrier_eV": 0.16, "hole_barrier_eV": 0.25, "hse06_band_gap_eV": 0.41, "interface_energy_J_per_m2": 0.81, "interface_energy_with_no_reservoir_J_per_m2": 0.86, "values_are": "means over the cells", "cells_without_a_result": 0, "barrier_standard_error_eV": 0.07, "barrier_standard_error_is": "from the 0.14 eV by which such a contact's cells usually scatter", "chemical_potentials_against_the_elements_eV": {"Ga": -0.2, "As": -0.63, "Sb": -0.2, "Cu": 0.0}, "cells": [{"contact_face": "(311)", "contact_strains_percent": [-0.4, -0.9], "area_angstrom2": 104.6, "formula": "As24Cu119Ga49Sb24", "electron_barrier_eV": 0.22, "hole_barrier_eV": 0.19, "interface_energy_J_per_m2": 0.87, "k_mesh": [4, 2, 1], "largest_force_eV_per_angstrom": 0.023, "relaxation_settled": true, "thickest_mixed_layer_angstrom": 0.1, "contact_atoms": 119, "contact_atoms_over_3.6_angstrom_from_the_semiconductors": 77, "structure_from_the_learned_potential": {"lattice_angstrom": [[8.351, 0.0, 0.0], [0.0, 12.527, 0.0], [2.145, -6.079, 36.883]], "species": ["Cu", "Cu", "Cu", "Cu", "Cu", "Cu", "Cu", "Cu", "Cu", "Cu", "Cu", "Cu", "Cu", "Cu", "Cu", "Cu", "Cu", "Cu", "Cu", "Cu", "Cu", "Cu", "Cu", "Cu", "Cu", "Cu", "Cu", "Cu", "Cu", "Cu", "Ga", "Cu", "Cu", "Cu", "Cu", "Cu", "Cu", "Cu", "Cu", "Cu", "Sb", "Sb", "Sb", "Sb", "Sb", "Sb", "Ga", "Ga", "Ga", "Ga", "Ga", "Ga", "As", "As", "As", "As", "As", "As", "Ga", "Ga", "Ga", "Ga", "Ga", "Ga", "Sb", "Sb", "Sb", "Sb", "Sb", "Sb", "Ga", "Ga", "Ga", "Ga", "Ga", "Ga", "As", "As", "As", "As", "As", "As", "Ga", "Ga", "Ga", "Ga", "Ga", "Ga", "Sb", "Sb", "Sb", "Sb", "Sb", "Sb", "Ga", "Ga", "Ga", "Ga", "Ga", "Ga", "As", "As", "As", "As", "As", "As", "Ga", "Ga", "Ga", "Ga", "Ga", "Ga", "Sb", "Sb", "Sb", "Sb", "Sb", "Sb", "Ga", "Ga", "Ga", "Ga", "Ga", "Ga", "As", "As", "As", "As", "As", "As", "Ga", "Ga", "Ga", "Ga", "Ga", "Ga", "Cu", "Cu", "Cu", "Cu", "Cu", "Cu", "Cu", "Cu", "Cu", "Cu", "Cu", "Cu", "Cu", "Cu", "Cu", "Cu", "Cu", "Cu", "Cu", "Cu", "Cu", "Cu", "Cu", "Cu", "Cu", "Cu", "Cu", "Cu", "Cu", "Cu", "Cu", "Cu", "Cu", "Cu", "Cu", "Cu", "Cu", "Cu", "Cu", "Cu", "Cu", "Cu", "Cu", "Cu", "Cu", "Cu", "Cu", "Cu", "Cu", "Cu", "Cu", "Cu", "Cu", "Cu", "Cu", "Cu", "Cu", "Cu", "Cu", "Cu", "Cu", "Cu", "Cu", "Cu", "Cu", "Cu", "Cu", "Cu", "Cu", "Cu", "Cu", "Cu", "Cu", "Cu", "Cu", "Cu", "Cu", "Cu", "Cu", "Cu"], "cartesian_positions_angstrom": [[0.509, 5.42, -15.065], [0.507, 2.9, -15.064], [4.673, 4.16, -15.043], [4.676, 6.676, -15.044], [4.673, 1.642, -15.043], [4.661, 11.678, -15.022], [0.501, 10.423, -15.023], [4.662, 9.168, -15.022], [0.475, 0.392, -15.024], [0.479, 7.928, -15.026], [6.596, 5.429, -14.017], [6.594, 2.889, -14.018], [2.396, 1.636, -13.982], [2.399, 6.682, -13.983], [6.588, 10.422, -13.964], [2.416, 4.16, -13.943], [2.402, 9.151, -13.919], [2.401, 11.696, -13.92], [6.566, 0.384, -13.905], [6.569, 7.934, -13.908], [4.312, 10.423, -12.89], [0.124, 1.646, -12.885], [0.126, 6.675, -12.888], [0.176, 4.161, -12.903], [4.297, 5.423, -12.884], [4.296, 2.895, -12.886], [0.157, 9.165, -12.828], [0.154, 11.683, -12.83], [4.332, 0.404, -12.81], [4.334, 7.914, -12.812], [6.226, 4.16, -11.885], [2.041, 2.896, -11.788], [2.042, 5.425, -11.785], [2.09, 10.427, -11.761], [6.245, 1.706, -11.734], [6.236, 11.647, -11.736], [6.248, 6.614, -11.736], [6.238, 9.198, -11.734], [2.061, 7.873, -11.734], [2.059, 0.449, -11.734], [8.274, 10.44, -10.369], [4.058, 6.336, -10.344], [4.057, 2.017, -10.34], [4.203, 10.441, -10.287], [0.034, 6.291, -10.282], [0.031, 2.066, -10.283], [4.146, 4.176, -8.72], [0.012, 12.506, -8.658], [0.016, 8.376, -8.659], [0.009, 4.179, -8.667], [4.183, 8.376, -8.639], [4.181, 12.504, -8.639], [6.273, 0.008, -7.287], [6.249, 4.18, -7.324], [6.275, 8.351, -7.287], [2.092, 12.516, -7.276], [2.089, 4.18, -7.296], [2.094, 8.371, -7.275], [6.263, 10.443, -5.91], [6.263, 2.104, -5.916], [6.263, 6.257, -5.916], [2.09, 10.444, -5.892], [2.087, 2.092, -5.91], [2.087, 6.268, -5.91], [0.0, 10.439, -4.326], [8.351, 2.088, -4.326], [0.0, 6.264, -4.326], [4.176, 10.439, -4.326], [4.176, 2.088, -4.326], [4.176, 6.264, -4.326], [0.0, 0.0, -2.748], [8.351, 4.176, -2.748], [8.351, 8.351, -2.748], [4.176, 12.527, -2.748], [4.176, 4.176, -2.748], [4.176, 8.351, -2.748], [6.264, 0.0, -1.374], [6.264, 4.176, -1.374], [6.264, 8.351, -1.374], [2.088, 12.527, -1.374], [2.088, 4.176, -1.374], [2.088, 8.351, -1.374], [6.264, 10.439, 0.0], [6.264, 2.088, 0.0], [6.264, 6.264, 0.0], [2.088, 10.439, 0.0], [2.088, 2.088, 0.0], [2.088, 6.264, 0.0], [0.0, 10.439, 1.579], [8.351, 2.088, 1.579], [0.0, 6.264, 1.579], [4.176, 10.439, 1.579], [4.176, 2.088, 1.579], [4.176, 6.264, 1.579], [0.0, 0.0, 3.158], [8.351, 4.176, 3.158], [8.351, 8.351, 3.158], [4.176, 12.527, 3.158], [4.176, 4.176, 3.158], [4.176, 8.351, 3.158], [6.264, 0.0, 4.531], [6.264, 4.176, 4.531], [6.264, 8.351, 4.531], [2.088, 12.527, 4.531], [2.088, 4.176, 4.531], [2.088, 8.351, 4.531], [6.257, 10.437, 5.913], [6.262, 2.088, 5.91], [6.262, 6.268, 5.913], [2.087, 10.44, 5.91], [2.08, 2.091, 5.912], [2.086, 6.261, 5.915], [8.344, 2.081, 7.502], [4.17, 10.434, 7.503], [4.176, 6.248, 7.502], [-0.0, 10.43, 7.491], [4.176, 2.089, 7.492], [-0.003, 6.272, 7.503], [4.152, 8.338, 9.079], [8.358, 12.509, 9.078], [8.322, 4.178, 9.076], [4.175, 0.008, 9.074], [4.207, 4.162, 9.097], [0.029, 8.358, 9.096], [6.262, 8.347, 10.443], [2.082, 4.164, 10.438], [2.094, -0.0, 10.474], [6.266, 12.509, 10.465], [6.277, 4.164, 10.518], [2.104, 8.342, 10.517], [1.977, 2.112, 11.865], [6.144, 10.41, 11.86], [6.217, 6.323, 11.92], [2.026, 6.188, 11.91], [2.093, 10.473, 11.959], [6.263, 2.025, 11.956], [4.105, 11.828, 13.116], [8.257, 8.086, 13.102], [4.079, 4.358, 13.104], [8.279, 0.622, 13.11], [8.268, 3.061, 13.157], [4.098, 9.39, 13.144], [4.08, 6.824, 13.197], [8.258, 5.627, 13.197], [8.254, 10.602, 13.2], [4.077, 1.851, 13.2], [5.995, 8.092, 14.191], [1.828, 11.855, 14.186], [1.817, 4.354, 14.193], [6.005, 0.595, 14.186], [5.99, 3.101, 14.217], [1.818, 9.349, 14.209], [1.817, 6.863, 14.246], [5.989, 5.586, 14.244], [6.012, 10.61, 14.252], [1.832, 1.835, 14.25], [7.89, 6.866, 15.339], [3.714, 5.581, 15.337], [3.725, 10.613, 15.332], [7.896, 1.834, 15.336], [3.734, 8.115, 15.306], [7.906, 9.332, 15.316], [7.904, 4.336, 15.31], [3.74, 0.565, 15.303], [7.916, 11.885, 15.305], [3.723, 3.116, 15.322], [1.471, 8.104, 16.402], [5.638, 4.343, 16.407], [5.653, 11.865, 16.396], [1.476, 0.584, 16.395], [1.46, 3.096, 16.404], [5.645, 9.352, 16.404], [1.464, 10.609, 16.405], [5.633, 1.84, 16.41], [5.628, 6.851, 16.416], [1.45, 5.595, 16.414], [3.38, 11.862, 17.497], [7.557, 10.609, 17.476], [3.374, 1.842, 17.478], [7.551, 0.589, 17.503], [3.359, 4.345, 17.516], [7.54, 3.093, 17.5], [3.367, 6.848, 17.49], [7.537, 5.596, 17.494], [3.378, 9.357, 17.495], [7.546, 8.102, 17.512], [5.28, 0.588, 18.576], [1.109, 11.864, 18.57], [5.269, 3.095, 18.586], [1.105, 1.846, 18.57], [5.267, 5.593, 18.587], [1.087, 4.345, 18.586], [5.276, 8.102, 18.581], [1.099, 6.844, 18.577], [5.292, 10.609, 18.574], [1.108, 9.353, 18.573], [7.178, 1.846, 19.676], [3.009, 0.596, 19.662], [7.166, 4.344, 19.682], [2.997, 3.093, 19.68], [7.174, 6.843, 19.677], [2.995, 5.596, 19.684], [7.187, 9.356, 19.671], [3.006, 8.096, 19.666], [7.189, 11.862, 19.667], [3.02, 10.609, 19.664], [9.078, 3.095, 20.758], [4.906, 1.846, 20.748], [9.076, 5.594, 20.762], [4.9, 4.344, 20.782], [9.086, 8.082, 20.738], [4.903, 6.843, 20.748], [9.099, 10.609, 20.725], [4.917, 9.356, 20.75], [9.089, 0.608, 20.735], [4.919, 11.862, 20.747]]}, "structure_relaxed_in_r2scan": {"lattice_angstrom": [[8.351, 0.0, 0.0], [0.0, 12.527, 0.0], [2.124, -6.092, 36.864]], "species": ["Cu", "Cu", "Cu", "Cu", "Cu", "Cu", "Cu", "Cu", "Cu", "Cu", "Cu", "Cu", "Cu", "Cu", "Cu", "Cu", "Cu", "Cu", "Cu", "Cu", "Cu", "Cu", "Cu", "Cu", "Cu", "Cu", "Cu", "Cu", "Cu", "Cu", "Ga", "Cu", "Cu", "Cu", "Cu", "Cu", "Cu", "Cu", "Cu", "Cu", "Sb", "Sb", "Sb", "Sb", "Sb", "Sb", "Ga", "Ga", "Ga", "Ga", "Ga", "Ga", "As", "As", "As", "As", "As", "As", "Ga", "Ga", "Ga", "Ga", "Ga", "Ga", "Sb", "Sb", "Sb", "Sb", "Sb", "Sb", "Ga", "Ga", "Ga", "Ga", "Ga", "Ga", "As", "As", "As", "As", "As", "As", "Ga", "Ga", "Ga", "Ga", "Ga", "Ga", "Sb", "Sb", "Sb", "Sb", "Sb", "Sb", "Ga", "Ga", "Ga", "Ga", "Ga", "Ga", "As", "As", "As", "As", "As", "As", "Ga", "Ga", "Ga", "Ga", "Ga", "Ga", "Sb", "Sb", "Sb", "Sb", "Sb", "Sb", "Ga", "Ga", "Ga", "Ga", "Ga", "Ga", "As", "As", "As", "As", "As", "As", "Ga", "Ga", "Ga", "Ga", "Ga", "Ga", "Cu", "Cu", "Cu", "Cu", "Cu", "Cu", "Cu", "Cu", "Cu", "Cu", "Cu", "Cu", "Cu", "Cu", "Cu", "Cu", "Cu", "Cu", "Cu", "Cu", "Cu", "Cu", "Cu", "Cu", "Cu", "Cu", "Cu", "Cu", "Cu", "Cu", "Cu", "Cu", "Cu", "Cu", "Cu", "Cu", "Cu", "Cu", "Cu", "Cu", "Cu", "Cu", "Cu", "Cu", "Cu", "Cu", "Cu", "Cu", "Cu", "Cu", "Cu", "Cu", "Cu", "Cu", "Cu", "Cu", "Cu", "Cu", "Cu", "Cu", "Cu", "Cu", "Cu", "Cu", "Cu", "Cu", "Cu", "Cu", "Cu", "Cu", "Cu", "Cu", "Cu", "Cu", "Cu", "Cu", "Cu", "Cu", "Cu", "Cu"], "cartesian_positions_angstrom": [[0.518, 5.428, -15.054], [0.516, 2.906, -15.05], [4.669, 4.168, -15.033], [4.683, 6.68, -15.038], [4.682, 1.652, -15.039], [4.668, 11.683, -15.006], [0.509, 10.43, -15.027], [4.67, 9.179, -15.009], [0.482, 0.4, -15.008], [0.484, 7.934, -15.009], [6.594, 5.422, -14.005], [6.592, 2.911, -14.005], [2.403, 1.638, -13.961], [2.405, 6.693, -13.961], [6.596, 10.429, -13.941], [2.416, 4.165, -13.927], [2.404, 9.153, -13.914], [2.402, 11.705, -13.917], [6.567, 0.39, -13.891], [6.569, 7.94, -13.893], [4.314, 10.428, -12.884], [0.123, 1.657, -12.884], [0.126, 6.673, -12.885], [0.179, 4.166, -12.895], [4.298, 5.43, -12.877], [4.297, 2.9, -12.88], [0.158, 9.17, -12.825], [0.157, 11.688, -12.828], [4.334, 0.406, -12.807], [4.336, 7.923, -12.811], [6.228, 4.165, -11.819], [2.036, 2.895, -11.771], [2.037, 5.434, -11.772], [2.092, 10.429, -11.75], [6.239, 1.708, -11.726], [6.234, 11.658, -11.718], [6.241, 6.621, -11.724], [6.234, 9.198, -11.721], [2.061, 7.885, -11.731], [2.058, 0.443, -11.734], [8.264, 10.436, -10.39], [4.05, 6.328, -10.356], [4.05, 2.017, -10.356], [4.205, 10.437, -10.298], [0.025, 6.284, -10.297], [0.018, 2.064, -10.296], [4.14, 4.176, -8.741], [0.011, 12.501, -8.68], [0.013, 8.378, -8.679], [0.012, 4.175, -8.686], [4.186, 8.372, -8.657], [4.185, 12.504, -8.655], [6.275, 0.006, -7.287], [6.245, 4.176, -7.332], [6.276, 8.344, -7.288], [2.09, 12.51, -7.28], [2.088, 4.175, -7.297], [2.092, 8.368, -7.28], [6.261, 10.439, -5.912], [6.264, 2.104, -5.92], [6.263, 6.249, -5.92], [2.09, 10.439, -5.897], [2.086, 2.088, -5.915], [2.087, 6.264, -5.915], [0.0, 10.439, -4.326], [8.351, 2.088, -4.326], [0.0, 6.264, -4.326], [4.176, 10.439, -4.326], [4.176, 2.088, -4.326], [4.176, 6.264, -4.326], [0.0, 0.0, -2.748], [8.351, 4.176, -2.748], [8.351, 8.351, -2.748], [4.176, 12.527, -2.748], [4.176, 4.176, -2.748], [4.176, 8.351, -2.748], [6.264, 0.0, -1.374], [6.264, 4.176, -1.374], [6.264, 8.351, -1.374], [2.088, 12.527, -1.374], [2.088, 4.176, -1.374], [2.088, 8.351, -1.374], [6.264, 10.439, 0.0], [6.264, 2.088, 0.0], [6.264, 6.264, 0.0], [2.088, 10.439, 0.0], [2.088, 2.088, 0.0], [2.088, 6.264, 0.0], [0.0, 10.439, 1.579], [8.351, 2.088, 1.579], [0.0, 6.264, 1.579], [4.176, 10.439, 1.579], [4.176, 2.088, 1.579], [4.176, 6.264, 1.579], [0.0, 0.0, 3.158], [8.351, 4.176, 3.158], [8.351, 8.351, 3.158], [4.176, 12.527, 3.158], [4.176, 4.176, 3.158], [4.176, 8.351, 3.158], [6.264, 0.0, 4.531], [6.264, 4.176, 4.531], [6.264, 8.351, 4.531], [2.088, 12.527, 4.531], [2.088, 4.176, 4.531], [2.088, 8.351, 4.531], [6.267, 10.437, 5.912], [6.273, 2.086, 5.909], [6.271, 6.268, 5.914], [2.099, 10.441, 5.908], [2.092, 2.092, 5.913], [2.095, 6.259, 5.914], [8.361, 2.088, 7.499], [4.184, 10.44, 7.5], [4.188, 6.25, 7.5], [0.015, 10.432, 7.489], [4.19, 2.099, 7.491], [0.012, 6.274, 7.501], [4.17, 8.342, 9.072], [8.378, 12.515, 9.069], [8.34, 4.183, 9.076], [4.196, 0.015, 9.07], [4.229, 4.169, 9.102], [0.053, 8.361, 9.094], [6.285, 8.364, 10.429], [2.104, 4.164, 10.434], [2.121, 0.001, 10.465], [6.298, 12.526, 10.453], [6.313, 4.18, 10.532], [2.135, 8.346, 10.52], [1.925, 2.108, 11.877], [6.087, 10.431, 11.863], [6.187, 6.353, 11.938], [2.008, 6.184, 11.928], [2.086, 10.48, 11.97], [6.248, 2.03, 11.972], [4.095, 11.825, 13.12], [8.238, 8.08, 13.116], [4.06, 4.363, 13.117], [8.262, 0.624, 13.122], [8.258, 3.07, 13.169], [4.092, 9.381, 13.155], [4.071, 6.835, 13.205], [8.247, 5.615, 13.198], [8.246, 10.602, 13.206], [4.067, 1.848, 13.208], [5.979, 8.091, 14.196], [1.811, 11.859, 14.189], [1.799, 4.352, 14.192], [5.982, 0.592, 14.193], [5.973, 3.101, 14.226], [1.804, 9.347, 14.212], [1.806, 6.86, 14.258], [5.977, 5.587, 14.255], [6.004, 10.609, 14.257], [1.821, 1.84, 14.264], [7.877, 6.866, 15.34], [3.699, 5.578, 15.341], [3.71, 10.612, 15.331], [7.878, 1.832, 15.337], [3.721, 8.12, 15.316], [7.89, 9.326, 15.323], [7.888, 4.334, 15.32], [3.723, 0.557, 15.311], [7.898, 11.889, 15.313], [3.706, 3.121, 15.326], [1.466, 8.105, 16.39], [5.632, 4.34, 16.392], [5.643, 11.865, 16.39], [1.467, 0.58, 16.385], [1.449, 3.101, 16.405], [5.635, 9.35, 16.398], [1.453, 10.609, 16.408], [5.619, 1.837, 16.414], [5.617, 6.851, 16.42], [1.44, 5.59, 16.414], [3.377, 11.856, 17.494], [7.551, 10.606, 17.472], [3.366, 1.839, 17.469], [7.547, 0.591, 17.497], [3.363, 4.344, 17.509], [7.533, 3.087, 17.494], [3.361, 6.846, 17.481], [7.531, 5.596, 17.489], [3.374, 9.359, 17.492], [7.543, 8.098, 17.504], [5.274, 0.585, 18.576], [1.102, 11.865, 18.572], [5.264, 3.093, 18.586], [1.097, 1.842, 18.57], [5.262, 5.59, 18.587], [1.083, 4.342, 18.589], [5.27, 8.101, 18.578], [1.093, 6.843, 18.577], [5.286, 10.606, 18.575], [1.101, 9.348, 18.574], [7.181, 1.844, 19.672], [3.002, 0.594, 19.653], [7.163, 4.342, 19.671], [2.997, 3.084, 19.669], [7.177, 6.837, 19.67], [2.996, 5.598, 19.674], [7.181, 9.354, 19.66], [2.999, 8.092, 19.658], [7.183, 11.857, 19.657], [3.02, 10.605, 19.661], [9.07, 3.092, 20.756], [4.899, 1.838, 20.738], [9.068, 5.588, 20.757], [4.89, 4.339, 20.778], [9.078, 8.083, 20.744], [4.897, 6.842, 20.739], [9.09, 10.605, 20.711], [4.904, 9.348, 20.746], [9.08, 0.598, 20.741], [4.905, 11.862, 20.746]]}}, {"contact_face": "(311)", "contact_strains_percent": [4.4, -5.5], "area_angstrom2": 52.3, "formula": "As12Cu58Ga28Sb15", "electron_barrier_eV": 0.14, "hole_barrier_eV": 0.27, "interface_energy_J_per_m2": 0.73, "k_mesh": [6, 4, 1], "largest_force_eV_per_angstrom": 0.022, "relaxation_settled": true, "thickest_mixed_layer_angstrom": 1.3, "contact_atoms": 58, "contact_atoms_over_3.6_angstrom_from_the_semiconductors": 31, "structure_from_the_learned_potential": {"lattice_angstrom": [[4.176, 4.176, 0.0], [-8.351, 4.176, 0.0], [-0.345, 0.913, 39.643]], "species": ["Cu", "Cu", "Cu", "Cu", "Cu", "Cu", "Cu", "Cu", "Cu", "Cu", "Cu", "Cu", "Cu", "Cu", "Ga", "Cu", "Cu", "Cu", "Cu", "Cu", "Ga", "Ga", "Sb", "Sb", "Sb", "Ga", "Ga", "Ga", "As", "As", "As", "Ga", "Ga", "Ga", "Sb", "Sb", "Sb", "Ga", "Ga", "Ga", "As", "As", "As", "Ga", "Ga", "Ga", "Sb", "Sb", "Sb", "Ga", "Ga", "Ga", "As", "As", "As", "Ga", "Ga", "Ga", "Sb", "Sb", "Sb", "Ga", "Ga", "Ga", "As", "As", "As", "Ga", "Ga", "Ga", "Sb", "Sb", "Sb", "Cu", "Cu", "Cu", "Cu", "Ga", "Cu", "Cu", "Cu", "Cu", "Cu", "Cu", "Cu", "Cu", "Cu", "Cu", "Cu", "Cu", "Cu", "Cu", "Cu", "Cu", "Cu", "Cu", "Cu", "Cu", "Cu", "Cu", "Cu", "Cu", "Cu", "Cu", "Cu", "Cu", "Cu", "Cu", "Cu", "Cu", "Cu", "Cu", "Cu"], "cartesian_positions_angstrom": [[-7.095, 4.431, -15.94], [-4.575, 4.438, -15.936], [-2.1, 4.444, -15.909], [0.403, 4.462, -15.884], [2.914, 4.448, -15.898], [-4.295, 6.668, -14.842], [1.516, 2.519, -14.798], [-1.821, 6.662, -14.801], [-3.503, 2.531, -14.757], [-1.037, 2.518, -14.735], [-5.717, 4.724, -13.805], [0.095, 0.595, -13.745], [-0.756, 4.73, -13.709], [-3.222, 4.752, -13.653], [1.763, 4.798, -13.569], [-5.385, 6.998, -12.678], [0.434, 2.837, -12.619], [-4.605, 2.854, -12.596], [-2.931, 7.112, -12.601], [-2.069, 2.813, -12.279], [-6.55, 5.118, -11.557], [-1.856, 5.182, -11.512], [-4.223, 6.242, -10.371], [-3.797, 2.056, -10.263], [-0.355, 2.072, -10.262], [-4.242, 8.29, -8.68], [-4.174, 4.135, -8.687], [0.075, 4.121, -8.657], [-6.284, 4.183, -7.335], [2.094, 4.152, -7.228], [-2.065, 4.226, -7.31], [-2.089, 6.289, -5.914], [-6.265, 6.238, -5.897], [-2.086, 2.127, -5.912], [-4.176, 2.088, -4.326], [-4.176, 6.264, -4.326], [0.0, 2.088, -4.326], [-4.176, 4.176, -2.748], [0.0, 0.0, -2.748], [0.0, 4.176, -2.748], [-6.264, 4.176, -1.374], [2.088, 4.176, -1.374], [-2.088, 4.176, -1.374], [-2.088, 6.264, 0.0], [-6.264, 6.264, 0.0], [-2.088, 2.088, 0.0], [-4.176, 2.088, 1.579], [-4.176, 6.264, 1.579], [0.0, 2.088, 1.579], [-4.176, 4.176, 3.158], [0.0, 0.0, 3.158], [0.0, 4.176, 3.158], [-6.264, 4.176, 4.531], [2.088, 4.176, 4.531], [-2.088, 4.176, 4.531], [-2.09, 6.264, 5.91], [-6.262, 6.264, 5.907], [-2.091, 2.09, 5.906], [-0.001, 2.085, 7.486], [-4.178, 6.26, 7.497], [-4.176, 2.079, 7.495], [-0.006, 0.004, 9.072], [-4.177, 4.168, 9.076], [0.012, 4.164, 9.077], [-2.082, 4.17, 10.452], [-6.274, 4.178, 10.456], [2.096, 4.166, 10.473], [-2.092, 6.262, 11.812], [-2.105, 2.094, 11.83], [-6.247, 6.248, 11.855], [-0.015, 2.048, 13.462], [-4.204, 2.131, 13.459], [-4.136, 6.114, 13.529], [-0.38, 4.161, 14.924], [-7.993, 4.127, 14.939], [-5.412, 4.135, 14.93], [-2.952, 4.11, 14.936], [2.073, 4.122, 15.082], [-2.579, 6.374, 15.983], [0.744, 2.166, 16.065], [-1.735, 2.244, 16.066], [-5.079, 6.34, 16.078], [-4.255, 2.183, 16.086], [-6.521, 4.408, 17.12], [-1.53, 4.451, 17.13], [-4.006, 4.411, 17.187], [0.961, 4.431, 17.239], [3.491, 4.446, 17.227], [2.101, 2.475, 18.253], [-3.728, 6.664, 18.239], [-1.234, 6.663, 18.246], [-0.408, 2.513, 18.281], [-2.902, 2.486, 18.272], [-7.654, 4.736, 19.358], [-5.154, 4.726, 19.346], [2.346, 4.734, 19.396], [-2.648, 4.729, 19.355], [-0.168, 4.742, 19.397], [-2.379, 6.973, 20.429], [-4.056, 2.801, 20.457], [-4.89, 6.973, 20.436], [-1.559, 2.806, 20.475], [0.946, 2.806, 20.466], [-1.298, 5.05, 21.565], [1.205, 5.049, 21.579], [-3.791, 5.041, 21.531], [-0.454, 0.874, 21.549], [-6.291, 5.045, 21.529], [-0.208, 3.124, 22.685], [2.313, 3.113, 22.644], [-2.711, 3.121, 22.671], [-3.523, 7.283, 22.61], [-5.207, 3.117, 22.645]]}, "structure_relaxed_in_r2scan": {"lattice_angstrom": [[4.176, 4.176, 0.0], [-8.351, 4.176, 0.0], [-0.316, 0.956, 39.633]], "species": ["Cu", "Cu", "Cu", "Cu", "Cu", "Cu", "Cu", "Cu", "Cu", "Cu", "Cu", "Cu", "Cu", "Cu", "Ga", "Cu", "Cu", "Cu", "Cu", "Cu", "Ga", "Ga", "Sb", "Sb", "Sb", "Ga", "Ga", "Ga", "As", "As", "As", "Ga", "Ga", "Ga", "Sb", "Sb", "Sb", "Ga", "Ga", "Ga", "As", "As", "As", "Ga", "Ga", "Ga", "Sb", "Sb", "Sb", "Ga", "Ga", "Ga", "As", "As", "As", "Ga", "Ga", "Ga", "Sb", "Sb", "Sb", "Ga", "Ga", "Ga", "As", "As", "As", "Ga", "Ga", "Ga", "Sb", "Sb", "Sb", "Cu", "Cu", "Cu", "Cu", "Ga", "Cu", "Cu", "Cu", "Cu", "Cu", "Cu", "Cu", "Cu", "Cu", "Cu", "Cu", "Cu", "Cu", "Cu", "Cu", "Cu", "Cu", "Cu", "Cu", "Cu", "Cu", "Cu", "Cu", "Cu", "Cu", "Cu", "Cu", "Cu", "Cu", "Cu", "Cu", "Cu", "Cu", "Cu", "Cu"], "cartesian_positions_angstrom": [[-7.101, 4.421, -15.938], [-4.576, 4.437, -15.914], [-2.099, 4.425, -15.908], [0.389, 4.456, -15.866], [2.91, 4.44, -15.89], [-4.285, 6.67, -14.831], [1.522, 2.511, -14.801], [-1.816, 6.649, -14.788], [-3.499, 2.531, -14.759], [-1.038, 2.51, -14.726], [-5.736, 4.726, -13.799], [0.096, 0.587, -13.738], [-0.767, 4.722, -13.695], [-3.222, 4.753, -13.642], [1.744, 4.81, -13.544], [-5.386, 7.02, -12.678], [0.441, 2.847, -12.621], [-4.59, 2.854, -12.607], [-2.909, 7.124, -12.589], [-2.057, 2.817, -12.247], [-6.527, 5.14, -11.553], [-1.864, 5.175, -11.504], [-4.206, 6.253, -10.375], [-3.813, 2.057, -10.267], [-0.314, 2.076, -10.255], [-4.254, 8.295, -8.673], [-4.177, 4.136, -8.689], [0.076, 4.126, -8.647], [-6.288, 4.181, -7.331], [2.091, 4.148, -7.215], [-2.069, 4.225, -7.308], [-2.089, 6.286, -5.912], [-6.266, 6.226, -5.891], [-2.086, 2.127, -5.914], [-4.176, 2.088, -4.326], [-4.176, 6.264, -4.326], [0.0, 2.088, -4.326], [-4.176, 4.176, -2.748], [0.0, 0.0, -2.748], [0.0, 4.176, -2.748], [-6.264, 4.176, -1.374], [2.088, 4.176, -1.374], [-2.088, 4.176, -1.374], [-2.088, 6.264, 0.0], [-6.264, 6.264, 0.0], [-2.088, 2.088, 0.0], [-4.176, 2.088, 1.579], [-4.176, 6.264, 1.579], [0.0, 2.088, 1.579], [-4.176, 4.176, 3.158], [0.0, 0.0, 3.158], [0.0, 4.176, 3.158], [-6.264, 4.176, 4.531], [2.088, 4.176, 4.531], [-2.088, 4.176, 4.531], [-2.093, 6.262, 5.915], [-6.265, 6.263, 5.912], [-2.093, 2.089, 5.91], [-0.006, 2.085, 7.486], [-4.182, 6.261, 7.498], [-4.178, 2.078, 7.494], [-0.015, 0.004, 9.074], [-4.186, 4.165, 9.074], [0.004, 4.164, 9.078], [-2.093, 4.168, 10.441], [-6.283, 4.177, 10.447], [2.085, 4.164, 10.468], [-2.107, 6.26, 11.817], [-2.118, 2.096, 11.838], [-6.256, 6.244, 11.868], [-0.033, 2.014, 13.474], [-4.218, 2.123, 13.464], [-4.151, 6.098, 13.545], [-0.392, 4.137, 14.903], [-8.003, 4.111, 14.94], [-5.408, 4.121, 14.931], [-2.945, 4.092, 14.915], [2.058, 4.133, 15.012], [-2.584, 6.362, 15.982], [0.746, 2.167, 16.065], [-1.735, 2.226, 16.058], [-5.088, 6.345, 16.075], [-4.253, 2.16, 16.073], [-6.53, 4.402, 17.107], [-1.532, 4.436, 17.108], [-4.011, 4.401, 17.167], [0.978, 4.418, 17.221], [3.482, 4.445, 17.228], [2.103, 2.466, 18.251], [-3.734, 6.661, 18.232], [-1.238, 6.66, 18.229], [-0.408, 2.512, 18.271], [-2.898, 2.476, 18.261], [-7.653, 4.734, 19.353], [-5.154, 4.72, 19.335], [2.351, 4.73, 19.4], [-2.643, 4.731, 19.343], [-0.17, 4.74, 19.372], [-2.366, 6.99, 20.425], [-4.047, 2.805, 20.45], [-4.878, 6.976, 20.444], [-1.55, 2.819, 20.461], [0.958, 2.821, 20.461], [-1.281, 5.077, 21.562], [1.211, 5.07, 21.583], [-3.775, 5.056, 21.528], [-0.442, 0.9, 21.545], [-6.274, 5.073, 21.534], [-0.187, 3.158, 22.683], [2.335, 3.145, 22.642], [-2.685, 3.144, 22.661], [-3.503, 7.309, 22.61], [-5.186, 3.153, 22.645]]}}, {"contact_face": "(111)", "contact_strains_percent": [-0.9, -4.7], "area_angstrom2": 104.6, "formula": "As24Cu138Ga50Sb30", "electron_barrier_eV": 0.07, "hole_barrier_eV": 0.34, "interface_energy_J_per_m2": 0.62, "rough_electron_barriers_at_the_semiconductors_upper_and_lower_faces_from_the_field_in_its_middle_eV": [-0.06, 0.2], "k_mesh": [4, 2, 1], "largest_force_eV_per_angstrom": 0.042, "relaxation_settled": true, "thickest_mixed_layer_angstrom": 0.3, "contact_atoms": 138, "contact_atoms_over_3.6_angstrom_from_the_semiconductors": 93, "structure_from_the_learned_potential": {"lattice_angstrom": [[8.351, 0.0, 0.0], [0.0, 12.527, 0.0], [-6.271, 0.016, 41.027]], "species": ["Cu", "Cu", "Cu", "Cu", "Cu", "Cu", "Cu", "Cu", "Cu", "Cu", "Cu", "Cu", "Cu", "Cu", "Cu", "Cu", "Cu", "Cu", "Cu", "Cu", "Cu", "Cu", "Cu", "Cu", "Cu", "Cu", "Cu", "Cu", "Cu", "Cu", "Ga", "Cu", "Cu", "Cu", "Cu", "Cu", "Cu", "Cu", "Cu", "Cu", "Sb", "Sb", "Sb", "Sb", "Sb", "Sb", "Ga", "Ga", "Ga", "Ga", "Ga", "Ga", "As", "As", "As", "As", "As", "As", "Ga", "Ga", "Ga", "Ga", "Ga", "Ga", "Sb", "Sb", "Sb", "Sb", "Sb", "Sb", "Ga", "Ga", "Ga", "Ga", "Ga", "Ga", "As", "As", "As", "As", "As", "As", "Ga", "Ga", "Ga", "Ga", "Ga", "Ga", "Sb", "Sb", "Sb", "Sb", "Sb", "Sb", "Ga", "Ga", "Ga", "Ga", "Ga", "Ga", "As", "As", "As", "As", "As", "As", "Ga", "Ga", "Ga", "Ga", "Ga", "Ga", "Sb", "Sb", "Sb", "Sb", "Sb", "Sb", "Ga", "Ga", "Ga", "Ga", "Ga", "Ga", "As", "As", "As", "As", "As", "As", "Ga", "Ga", "Ga", "Ga", "Ga", "Ga", "Sb", "Sb", "Sb", "Sb", "Sb", "Sb", "Ga", "Cu", "Cu", "Cu", "Cu", "Cu", "Cu", "Cu", "Cu", "Cu", "Cu", "Cu", "Cu", "Cu", "Cu", "Cu", "Cu", "Cu", "Cu", "Cu", "Cu", "Cu", "Cu", "Cu", "Cu", "Cu", "Cu", "Cu", "Cu", "Cu", "Cu", "Cu", "Cu", "Cu", "Cu", "Cu", "Cu", "Cu", "Cu", "Cu", "Cu", "Cu", "Cu", "Cu", "Cu", "Cu", "Cu", "Cu", "Cu", "Cu", "Cu", "Cu", "Cu", "Cu", "Cu", "Cu", "Cu", "Cu", "Cu", "Cu", "Cu", "Cu", "Cu", "Cu", "Cu", "Cu", "Cu", "Cu", "Cu", "Cu", "Cu", "Cu", "Cu", "Cu", "Cu", "Cu", "Cu", "Cu", "Cu", "Cu", "Cu", "Cu", "Cu", "Cu", "Cu", "Cu", "Cu", "Cu", "Cu", "Cu", "Cu", "Cu", "Cu", "Cu", "Cu", "Cu", "Cu", "Cu", "Cu", "Cu"], "cartesian_positions_angstrom": [[4.18, 3.267, -14.914], [8.35, 5.735, -14.92], [8.356, 3.268, -14.917], [4.184, 5.735, -14.918], [8.357, 8.265, -14.923], [4.178, 8.265, -14.919], [4.181, 0.741, -14.915], [8.356, 0.741, -14.918], [4.185, 10.792, -14.916], [8.351, 10.792, -14.92], [2.092, 9.559, -14.235], [2.091, 6.971, -14.24], [6.267, 2.003, -14.178], [2.092, 2.003, -14.173], [6.267, 9.523, -14.169], [6.267, 4.494, -14.07], [2.091, 4.495, -14.063], [6.266, 7.004, -14.18], [6.268, -0.49, -14.088], [2.091, -0.49, -14.085], [4.178, 2.001, -12.816], [0.003, 2.001, -12.818], [-0.005, 9.526, -12.76], [4.184, 9.526, -12.757], [8.349, 7.004, -12.775], [0.008, 4.504, -12.654], [4.171, 4.504, -12.652], [4.181, 7.005, -12.773], [4.172, -0.498, -12.673], [0.009, -0.499, -12.675], [2.088, 8.267, -12.138], [6.265, 3.217, -11.86], [2.089, 3.221, -11.85], [6.266, 8.262, -12.021], [2.089, 5.81, -11.841], [6.265, 5.777, -11.884], [6.265, 10.764, -11.894], [6.269, 0.788, -11.89], [2.092, 0.78, -11.883], [2.089, 10.73, -11.859], [8.316, 6.204, -10.299], [4.217, 6.205, -10.298], [4.179, 2.098, -10.315], [8.354, 2.098, -10.316], [4.209, 10.493, -10.304], [8.325, 10.494, -10.306], [8.345, 8.352, -8.706], [4.188, 8.352, -8.704], [8.346, 4.152, -8.639], [4.179, 4.153, -8.638], [4.182, 0.028, -8.651], [8.348, 0.029, -8.651], [6.265, 0.014, -7.276], [6.263, 4.17, -7.268], [6.266, 8.357, -7.308], [2.089, 12.534, -7.288], [2.087, 4.177, -7.28], [2.09, 8.355, -7.327], [6.264, 10.44, -5.912], [6.264, 2.089, -5.893], [6.264, 6.276, -5.91], [2.088, 10.434, -5.918], [2.088, 2.09, -5.904], [2.088, 6.279, -5.916], [0.0, 10.439, -4.326], [8.351, 2.088, -4.326], [0.0, 6.264, -4.326], [4.176, 10.439, -4.326], [4.176, 2.088, -4.326], [4.176, 6.264, -4.326], [0.0, 0.0, -2.748], [8.351, 4.176, -2.748], [8.351, 8.351, -2.748], [4.176, 12.527, -2.748], [4.176, 4.176, -2.748], [4.176, 8.351, -2.748], [6.264, 0.0, -1.374], [6.264, 4.176, -1.374], [6.264, 8.351, -1.374], [2.088, 12.527, -1.374], [2.088, 4.176, -1.374], [2.088, 8.351, -1.374], [6.264, 10.439, 0.0], [6.264, 2.088, 0.0], [6.264, 6.264, 0.0], [2.088, 10.439, 0.0], [2.088, 2.088, 0.0], [2.088, 6.264, 0.0], [0.0, 10.439, 1.579], [8.351, 2.088, 1.579], [0.0, 6.264, 1.579], [4.176, 10.439, 1.579], [4.176, 2.088, 1.579], [4.176, 6.264, 1.579], [0.0, 0.0, 3.158], [8.351, 4.176, 3.158], [8.351, 8.351, 3.158], [4.176, 12.527, 3.158], [4.176, 4.176, 3.158], [4.176, 8.351, 3.158], [6.264, 0.0, 4.531], [6.264, 4.176, 4.531], [6.264, 8.351, 4.531], [2.088, 12.527, 4.531], [2.088, 4.176, 4.531], [2.088, 8.351, 4.531], [6.261, 10.447, 5.881], [6.261, 2.094, 5.933], [6.262, 6.252, 5.9], [2.086, 10.448, 5.884], [2.087, 2.094, 5.934], [2.087, 6.252, 5.901], [-0.005, 10.463, 7.452], [4.176, 10.463, 7.453], [4.175, 6.215, 7.486], [-0.002, 6.216, 7.485], [4.175, 2.099, 7.549], [-0.003, 2.099, 7.548], [4.177, 8.351, 8.96], [-0.002, 8.351, 8.959], [-0.002, 12.506, 9.09], [4.179, -0.021, 9.09], [4.18, 4.185, 9.161], [-0.002, 4.184, 9.16], [2.086, 8.355, 10.31], [6.263, 8.358, 10.316], [2.088, 12.5, 10.486], [6.264, 12.5, 10.496], [2.088, 4.189, 10.588], [6.265, 4.191, 10.598], [2.087, 10.366, 11.762], [6.264, 10.365, 11.774], [2.087, 6.378, 11.804], [6.263, 6.386, 11.818], [2.086, 2.041, 11.908], [6.262, 2.042, 11.924], [4.163, 6.899, 13.432], [4.169, 9.974, 13.428], [0.008, 6.9, 13.433], [0.004, 9.974, 13.428], [4.16, 1.8, 13.554], [0.009, 1.801, 13.554], [6.265, 4.51, 15.321], [4.171, 3.268, 15.834], [8.351, 8.287, 15.872], [6.268, 12.052, 15.213], [4.18, 8.287, 15.872], [8.358, 3.268, 15.835], [2.093, 12.049, 15.2], [6.266, 6.996, 15.218], [2.09, 4.514, 15.24], [2.091, 7.009, 15.221], [4.175, 5.778, 15.862], [6.267, 9.558, 15.226], [2.091, 9.561, 15.228], [2.089, 2.023, 15.219], [6.265, 2.034, 15.226], [8.357, 5.778, 15.863], [8.354, 0.726, 15.917], [4.179, 0.726, 15.916], [8.355, 10.788, 15.905], [4.178, 10.788, 15.904], [6.265, 8.289, 17.364], [2.089, 8.288, 17.359], [2.088, 3.263, 17.368], [6.265, 0.758, 17.382], [6.265, 10.796, 17.378], [2.089, 5.775, 17.372], [2.09, 0.76, 17.371], [2.09, 10.798, 17.376], [4.178, 4.518, 18.058], [-0.002, 4.518, 18.062], [6.264, 3.239, 17.433], [0.005, 7.035, 18.094], [6.264, 5.8, 17.435], [4.176, 12.035, 18.099], [0.002, 12.035, 18.1], [0.005, 2.012, 18.097], [4.172, 7.035, 18.091], [0.001, 9.532, 18.097], [4.176, 9.532, 18.096], [4.171, 2.013, 18.094], [0.001, 10.785, 20.288], [4.175, 10.786, 20.284], [2.088, 12.04, 19.562], [0.002, 0.764, 20.292], [6.264, 12.036, 19.568], [4.174, 0.765, 20.288], [2.088, 2.017, 19.546], [0.0, 3.272, 20.278], [6.264, 2.002, 19.578], [4.175, 3.271, 20.274], [2.088, 4.522, 19.542], [0.0, 5.775, 20.272], [6.264, 4.522, 19.568], [4.175, 5.774, 20.268], [2.088, 7.032, 19.545], [0.002, 8.282, 20.29], [6.264, 7.047, 19.574], [4.174, 8.282, 20.286], [2.087, 9.535, 19.549], [6.264, 9.538, 19.554], [0.0, 12.04, 22.481], [4.174, 12.046, 22.471], [2.087, 0.771, 21.739], [-0.0, 2.021, 22.486], [6.265, 0.765, 21.752], [4.175, 2.021, 22.482], [2.087, 3.269, 21.73], [-0.0, 4.524, 22.474], [6.264, 3.267, 21.742], [4.174, 4.518, 22.464], [2.087, 5.776, 21.73], [-0.001, 7.023, 22.477], [6.263, 5.778, 21.74], [4.174, 7.022, 22.469], [2.087, 8.281, 21.741], [-0.0, 9.538, 22.482], [6.263, 8.287, 21.753], [4.173, 9.538, 22.473], [2.087, 10.787, 21.74], [6.263, 10.787, 21.746], [-0.002, 0.761, 24.677], [4.173, 0.765, 24.676], [2.086, 2.022, 23.931], [-0.003, 3.28, 24.683], [-2.089, 2.02, 23.936], [4.172, 3.277, 24.682], [2.084, 4.518, 23.915], [-0.003, 5.764, 24.683], [-2.088, 4.518, 23.92], [4.172, 5.749, 24.655], [2.086, 7.023, 23.927], [-0.002, 8.281, 24.657], [-2.09, 7.023, 23.933], [4.173, 8.281, 24.639], [2.086, 9.539, 23.93], [-0.002, 10.797, 24.687], [-2.089, 9.54, 23.936], [4.173, 10.812, 24.656], [2.085, 12.047, 23.921], [-2.087, 12.045, 23.927]]}, "structure_relaxed_in_r2scan": {"lattice_angstrom": [[8.351, 0.0, 0.0], [0.0, 12.527, 0.0], [-6.27, -0.006, 41.03]], "species": ["Cu", "Cu", "Cu", "Cu", "Cu", "Cu", "Cu", "Cu", "Cu", "Cu", "Cu", "Cu", "Cu", "Cu", "Cu", "Cu", "Cu", "Cu", "Cu", "Cu", "Cu", "Cu", "Cu", "Cu", "Cu", "Cu", "Cu", "Cu", "Cu", "Cu", "Ga", "Cu", "Cu", "Cu", "Cu", "Cu", "Cu", "Cu", "Cu", "Cu", "Sb", "Sb", "Sb", "Sb", "Sb", "Sb", "Ga", "Ga", "Ga", "Ga", "Ga", "Ga", "As", "As", "As", "As", "As", "As", "Ga", "Ga", "Ga", "Ga", "Ga", "Ga", "Sb", "Sb", "Sb", "Sb", "Sb", "Sb", "Ga", "Ga", "Ga", "Ga", "Ga", "Ga", "As", "As", "As", "As", "As", "As", "Ga", "Ga", "Ga", "Ga", "Ga", "Ga", "Sb", "Sb", "Sb", "Sb", "Sb", "Sb", "Ga", "Ga", "Ga", "Ga", "Ga", "Ga", "As", "As", "As", "As", "As", "As", "Ga", "Ga", "Ga", "Ga", "Ga", "Ga", "Sb", "Sb", "Sb", "Sb", "Sb", "Sb", "Ga", "Ga", "Ga", "Ga", "Ga", "Ga", "As", "As", "As", "As", "As", "As", "Ga", "Ga", "Ga", "Ga", "Ga", "Ga", "Sb", "Sb", "Sb", "Sb", "Sb", "Sb", "Ga", "Cu", "Cu", "Cu", "Cu", "Cu", "Cu", "Cu", "Cu", "Cu", "Cu", "Cu", "Cu", "Cu", "Cu", "Cu", "Cu", "Cu", "Cu", "Cu", "Cu", "Cu", "Cu", "Cu", "Cu", "Cu", "Cu", "Cu", "Cu", "Cu", "Cu", "Cu", "Cu", "Cu", "Cu", "Cu", "Cu", "Cu", "Cu", "Cu", "Cu", "Cu", "Cu", "Cu", "Cu", "Cu", "Cu", "Cu", "Cu", "Cu", "Cu", "Cu", "Cu", "Cu", "Cu", "Cu", "Cu", "Cu", "Cu", "Cu", "Cu", "Cu", "Cu", "Cu", "Cu", "Cu", "Cu", "Cu", "Cu", "Cu", "Cu", "Cu", "Cu", "Cu", "Cu", "Cu", "Cu", "Cu", "Cu", "Cu", "Cu", "Cu", "Cu", "Cu", "Cu", "Cu", "Cu", "Cu", "Cu", "Cu", "Cu", "Cu", "Cu", "Cu", "Cu", "Cu", "Cu", "Cu", "Cu", "Cu"], "cartesian_positions_angstrom": [[4.179, 3.278, -14.908], [8.351, 5.737, -14.92], [8.355, 3.275, -14.909], [4.183, 5.738, -14.918], [8.352, 8.276, -14.926], [4.182, 8.277, -14.924], [4.18, 0.748, -14.909], [8.355, 0.745, -14.905], [4.183, 10.806, -14.909], [8.351, 10.806, -14.92], [2.092, 9.563, -14.239], [2.09, 6.987, -14.245], [6.267, 2.012, -14.167], [2.092, 2.013, -14.16], [6.267, 9.528, -14.174], [6.267, 4.498, -14.07], [2.091, 4.499, -14.059], [6.267, 7.019, -14.182], [6.266, -0.479, -14.083], [2.093, -0.476, -14.074], [4.181, 2.007, -12.816], [0.001, 2.009, -12.815], [-0.004, 9.535, -12.772], [4.184, 9.533, -12.765], [8.351, 7.008, -12.786], [0.009, 4.5, -12.652], [4.172, 4.501, -12.649], [4.182, 7.008, -12.786], [4.173, -0.482, -12.665], [0.01, -0.485, -12.669], [2.091, 8.275, -12.104], [6.265, 3.227, -11.854], [2.091, 3.234, -11.841], [6.266, 8.268, -12.028], [2.09, 5.814, -11.846], [6.266, 5.784, -11.893], [6.268, 10.764, -11.895], [6.27, 0.784, -11.882], [2.09, 0.78, -11.867], [2.091, 10.738, -11.85], [8.309, 6.195, -10.318], [4.224, 6.194, -10.32], [4.171, 2.084, -10.323], [8.362, 2.086, -10.321], [4.22, 10.481, -10.32], [8.317, 10.485, -10.32], [8.343, 8.342, -8.729], [4.188, 8.343, -8.727], [8.346, 4.145, -8.65], [4.179, 4.146, -8.651], [4.179, 0.018, -8.661], [8.347, 0.018, -8.661], [6.263, 0.004, -7.274], [6.263, 4.163, -7.265], [6.266, 8.348, -7.316], [2.088, 12.524, -7.285], [2.087, 4.171, -7.278], [2.089, 8.347, -7.332], [6.264, 10.428, -5.916], [6.263, 2.083, -5.896], [6.264, 6.272, -5.914], [2.088, 10.423, -5.921], [2.088, 2.083, -5.907], [2.088, 6.276, -5.919], [0.0, 10.439, -4.326], [8.351, 2.088, -4.326], [0.0, 6.264, -4.326], [4.176, 10.439, -4.326], [4.176, 2.088, -4.326], [4.176, 6.264, -4.326], [0.0, 0.0, -2.748], [8.351, 4.176, -2.748], [8.351, 8.351, -2.748], [4.176, 12.527, -2.748], [4.176, 4.176, -2.748], [4.176, 8.351, -2.748], [6.264, 0.0, -1.374], [6.264, 4.176, -1.374], [6.264, 8.351, -1.374], [2.088, 12.527, -1.374], [2.088, 4.176, -1.374], [2.088, 8.351, -1.374], [6.264, 10.439, 0.0], [6.264, 2.088, 0.0], [6.264, 6.264, 0.0], [2.088, 10.439, 0.0], [2.088, 2.088, 0.0], [2.088, 6.264, 0.0], [0.0, 10.439, 1.579], [8.351, 2.088, 1.579], [0.0, 6.264, 1.579], [4.176, 10.439, 1.579], [4.176, 2.088, 1.579], [4.176, 6.264, 1.579], [0.0, 0.0, 3.158], [8.351, 4.176, 3.158], [8.351, 8.351, 3.158], [4.176, 12.527, 3.158], [4.176, 4.176, 3.158], [4.176, 8.351, 3.158], [6.264, 0.0, 4.531], [6.264, 4.176, 4.531], [6.264, 8.351, 4.531], [2.088, 12.527, 4.531], [2.088, 4.176, 4.531], [2.088, 8.351, 4.531], [6.262, 10.448, 5.881], [6.263, 2.094, 5.93], [6.263, 6.252, 5.898], [2.087, 10.448, 5.885], [2.087, 2.095, 5.932], [2.087, 6.252, 5.9], [-0.004, 10.476, 7.444], [4.177, 10.475, 7.444], [4.176, 6.224, 7.475], [-0.002, 6.224, 7.475], [4.177, 2.109, 7.537], [-0.003, 2.109, 7.536], [4.179, 8.362, 8.949], [-0.005, 8.362, 8.948], [-0.004, 12.52, 9.081], [4.181, -0.008, 9.08], [4.182, 4.196, 9.151], [-0.006, 4.196, 9.15], [2.087, 8.379, 10.28], [6.263, 8.374, 10.296], [2.089, 12.53, 10.454], [6.264, 12.535, 10.47], [2.087, 4.204, 10.554], [6.265, 4.213, 10.575], [2.086, 10.395, 11.736], [6.263, 10.392, 11.747], [2.087, 6.398, 11.773], [6.263, 6.407, 11.813], [2.084, 2.067, 11.903], [6.265, 2.075, 11.927], [4.153, 6.967, 13.421], [4.168, 9.958, 13.404], [0.02, 6.962, 13.422], [0.007, 9.96, 13.408], [4.161, 1.77, 13.557], [0.012, 1.729, 13.551], [6.264, 4.502, 15.317], [4.17, 3.27, 15.835], [8.349, 8.276, 15.902], [6.266, 12.05, 15.236], [4.177, 8.277, 15.904], [8.356, 3.262, 15.831], [2.086, 12.049, 15.231], [6.263, 6.994, 15.226], [2.088, 4.511, 15.274], [2.088, 7.006, 15.238], [4.17, 5.783, 15.874], [6.263, 9.546, 15.237], [2.088, 9.551, 15.243], [2.087, 2.028, 15.238], [6.264, 2.027, 15.242], [8.358, 5.778, 15.87], [8.353, 0.718, 15.936], [4.173, 0.718, 15.926], [8.351, 10.776, 15.917], [4.176, 10.778, 15.915], [6.263, 8.283, 17.379], [2.087, 8.281, 17.382], [2.087, 3.255, 17.388], [6.264, 0.742, 17.398], [6.264, 10.789, 17.39], [2.087, 5.77, 17.393], [2.088, 0.755, 17.389], [2.088, 10.792, 17.39], [4.176, 4.511, 18.068], [-0.002, 4.51, 18.064], [6.265, 3.223, 17.45], [0.003, 7.034, 18.116], [6.263, 5.798, 17.444], [4.175, 12.029, 18.114], [0.001, 12.028, 18.114], [0.004, 2.003, 18.122], [4.171, 7.034, 18.116], [0.001, 9.52, 18.118], [4.174, 9.522, 18.116], [4.172, 2.003, 18.106], [-0.001, 10.781, 20.3], [4.175, 10.781, 20.3], [2.087, 12.032, 19.586], [0.001, 0.756, 20.307], [6.263, 12.029, 19.591], [4.174, 0.762, 20.299], [2.086, 2.013, 19.569], [0.001, 3.268, 20.29], [6.264, 1.997, 19.596], [4.174, 3.263, 20.283], [2.087, 4.517, 19.559], [0.0, 5.766, 20.281], [6.263, 4.518, 19.58], [4.174, 5.767, 20.284], [2.087, 7.021, 19.564], [0.0, 8.277, 20.308], [6.262, 7.035, 19.585], [4.173, 8.277, 20.306], [2.087, 9.536, 19.572], [6.263, 9.535, 19.571], [-0.001, 12.033, 22.498], [4.173, 12.043, 22.485], [2.085, 0.761, 21.754], [-0.002, 2.015, 22.483], [6.263, 0.754, 21.77], [4.174, 2.014, 22.486], [2.085, 3.264, 21.75], [-0.001, 4.52, 22.488], [6.264, 3.265, 21.754], [4.173, 4.51, 22.475], [2.086, 5.767, 21.749], [-0.002, 7.011, 22.474], [6.262, 5.769, 21.756], [4.173, 7.014, 22.473], [2.086, 8.275, 21.749], [-0.002, 9.536, 22.482], [6.262, 8.282, 21.761], [4.172, 9.535, 22.48], [2.086, 10.783, 21.762], [6.262, 10.781, 21.761], [-0.001, 0.76, 24.678], [4.173, 0.761, 24.682], [2.086, 2.009, 23.941], [-0.002, 3.264, 24.68], [-2.09, 2.012, 23.942], [4.174, 3.263, 24.684], [2.084, 4.509, 23.929], [-0.003, 5.762, 24.693], [-2.088, 4.51, 23.931], [4.173, 5.743, 24.665], [2.085, 7.014, 23.934], [-0.003, 8.272, 24.637], [-2.09, 7.016, 23.937], [4.173, 8.273, 24.629], [2.085, 9.531, 23.934], [-0.001, 10.785, 24.697], [-2.09, 9.537, 23.941], [4.172, 10.805, 24.668], [2.084, 12.038, 23.935], [-2.088, 12.033, 23.943]]}}, {"contact_face": "(100)", "contact_strains_percent": [2.4, 2.4], "area_angstrom2": 87.2, "formula": "As20Cu96Ga46Sb20", "electron_barrier_eV": 0.2, "hole_barrier_eV": 0.21, "interface_energy_J_per_m2": 1.01, "rough_electron_barriers_at_the_semiconductors_upper_and_lower_faces_from_the_field_in_its_middle_eV": [0.26, 0.14], "k_mesh": [4, 4, 1], "largest_force_eV_per_angstrom": 0.043, "relaxation_settled": true, "thickest_mixed_layer_angstrom": 1.8, "contact_atoms": 96, "contact_atoms_over_3.6_angstrom_from_the_semiconductors": 45, "structure_from_the_learned_potential": {"lattice_angstrom": [[4.176, 8.351, 0.0], [-8.351, 4.176, 0.0], [-4.031, -1.477, 37.503]], "species": ["Cu", "Cu", "Cu", "Cu", "Cu", "Cu", "Cu", "Cu", "Cu", "Cu", "Cu", "Cu", "Cu", "Ga", "Cu", "Cu", "Ga", "Cu", "Cu", "Cu", "Ga", "Cu", "Ga", "Cu", "Cu", "Cu", "Ga", "Sb", "Sb", "Sb", "Sb", "Sb", "Ga", "Ga", "Ga", "Ga", "Ga", "As", "As", "As", "As", "As", "Ga", "Ga", "Ga", "Ga", "Ga", "Sb", "Sb", "Sb", "Sb", "Sb", "Ga", "Ga", "Ga", "Ga", "Ga", "As", "As", "As", "As", "As", "Ga", "Ga", "Ga", "Ga", "Ga", "Sb", "Sb", "Sb", "Sb", "Sb", "Ga", "Ga", "Ga", "Ga", "Ga", "As", "As", "As", "As", "As", "Ga", "Ga", "Ga", "Ga", "Ga", "Sb", "Sb", "Sb", "Sb", "Sb", "Ga", "Ga", "Ga", "Ga", "Ga", "As", "As", "As", "Ga", "As", "As", "Cu", "Ga", "Cu", "Cu", "Cu", "Ga", "Cu", "Cu", "Cu", "Ga", "Ga", "Cu", "Cu", "Ga", "Cu", "Cu", "Cu", "Cu", "Cu", "Cu", "Cu", "Cu", "Cu", "Cu", "Cu", "Cu", "Cu", "Cu", "Cu", "Cu", "Cu", "Cu", "Cu", "Cu", "Cu", "Cu", "Cu", "Cu", "Cu", "Cu", "Cu", "Cu", "Cu", "Cu", "Cu", "Cu", "Cu", "Cu", "Cu", "Cu", "Cu", "Cu", "Cu", "Cu", "Cu", "Cu", "Cu", "Cu", "Cu", "Cu", "Cu", "Cu", "Cu", "Cu", "Cu", "Cu", "Cu", "Cu", "Cu", "Cu", "Cu", "Cu", "Cu", "Cu", "Cu", "Cu", "Cu", "Cu", "Cu"], "cartesian_positions_angstrom": [[-6.52, 6.202, -14.458], [-4.28, 7.508, -14.461], [2.757, 5.598, -14.438], [0.493, 4.264, -14.438], [-3.277, 11.006, -14.435], [-0.468, 0.747, -14.393], [-0.756, 6.542, -14.4], [-3.0, 5.229, -14.377], [-1.744, 2.9, -14.38], [0.19, 10.046, -14.373], [-5.208, 3.929, -14.375], [-2.027, 8.824, -14.38], [1.488, 7.83, -14.334], [-6.066, 7.985, -12.752], [-4.722, 5.764, -12.667], [-3.85, 9.245, -12.684], [-6.974, 4.466, -12.721], [0.075, 2.473, -12.64], [3.356, 7.316, -12.709], [-3.47, 3.457, -12.635], [-1.25, 4.629, -12.668], [0.98, 5.992, -12.642], [-2.544, 7.085, -12.617], [-0.323, 8.319, -12.606], [1.953, 9.58, -12.468], [-1.671, 10.559, -12.445], [1.816, 7.652, -10.918], [0.111, 10.372, -10.517], [-3.969, 10.532, -10.365], [-0.484, 6.2, -10.376], [0.605, 2.12, -10.166], [-4.818, 6.242, -10.172], [-4.263, 8.422, -8.724], [-4.197, 4.096, -8.71], [-8.231, 4.196, -8.626], [-0.033, 8.37, -8.735], [0.034, 4.211, -8.64], [-6.206, 4.117, -7.21], [2.085, 4.258, -7.238], [2.106, 8.362, -7.347], [-2.097, 4.159, -7.334], [-2.132, 8.347, -7.35], [-2.092, 10.384, -5.888], [-6.256, 6.276, -5.903], [2.092, 6.325, -5.888], [-2.092, 2.088, -5.924], [-2.094, 6.257, -5.937], [-4.176, 2.088, -4.326], [-4.176, 6.264, -4.326], [-4.176, 10.439, -4.326], [0.0, 2.088, -4.326], [0.0, 6.264, -4.326], [-4.176, 4.176, -2.748], [-4.176, 8.351, -2.748], [0.0, 0.0, -2.748], [0.0, 4.176, -2.748], [0.0, 8.351, -2.748], [-6.264, 4.176, -1.374], [2.088, 4.176, -1.374], [2.088, 8.351, -1.374], [-2.088, 4.176, -1.374], [-2.088, 8.351, -1.374], [-2.088, 10.439, 0.0], [-6.264, 6.264, 0.0], [2.088, 6.264, 0.0], [-2.088, 2.088, 0.0], [-2.088, 6.264, 0.0], [-4.176, 2.088, 1.579], [-4.176, 6.264, 1.579], [-4.176, 10.439, 1.579], [0.0, 2.088, 1.579], [0.0, 6.264, 1.579], [-4.176, 4.176, 3.158], [-4.176, 8.351, 3.158], [0.0, 0.0, 3.158], [0.0, 4.176, 3.158], [0.0, 8.351, 3.158], [-6.264, 4.176, 4.531], [2.088, 4.176, 4.531], [2.088, 8.351, 4.531], [-2.088, 4.176, 4.531], [-2.088, 8.351, 4.531], [-2.05, 10.431, 5.906], [-6.262, 6.29, 5.897], [2.113, 6.247, 5.94], [-2.181, 2.083, 5.864], [-2.081, 6.273, 5.937], [-0.08, 2.057, 7.352], [-4.098, 10.394, 7.516], [0.023, 6.252, 7.544], [-4.188, 6.32, 7.537], [-0.015, 10.377, 7.578], [-0.293, 4.093, 8.988], [-4.311, 4.192, 9.053], [-4.138, 12.537, 8.99], [-3.883, 8.381, 9.216], [0.153, 8.275, 9.233], [-6.318, 4.654, 10.43], [-2.306, 4.484, 10.426], [2.284, 8.289, 10.494], [0.92, 2.773, 10.676], [-1.851, 8.381, 10.754], [-5.658, 8.875, 10.934], [-1.687, 2.263, 11.05], [-2.505, 6.334, 12.354], [3.08, 6.695, 12.449], [-3.837, 8.682, 12.63], [-4.806, 4.943, 12.649], [-7.122, 3.67, 12.624], [-1.559, 9.892, 12.616], [-0.3, 7.673, 12.677], [-1.231, 4.071, 12.679], [-3.502, 2.715, 12.719], [0.865, 5.486, 12.758], [1.956, 8.92, 12.768], [0.064, 1.849, 12.805], [-5.962, 7.21, 12.846], [-4.151, 6.772, 14.351], [-3.36, 10.347, 14.404], [-0.911, 5.897, 14.405], [-3.035, 4.546, 14.426], [-5.288, 3.235, 14.414], [-2.073, 8.142, 14.439], [3.725, 8.375, 14.435], [-5.572, 9.13, 14.447], [0.505, 3.651, 14.452], [1.465, 7.167, 14.46], [-6.537, 5.454, 14.466], [0.17, 9.354, 14.482], [-1.732, 2.319, 14.487], [-1.588, 9.873, 16.189], [-7.034, 3.746, 16.208], [3.246, 6.664, 16.197], [1.963, 8.905, 16.192], [-3.516, 2.798, 16.201], [-4.773, 5.038, 16.173], [-6.045, 7.297, 16.131], [0.046, 1.828, 16.17], [-1.266, 4.101, 16.175], [-2.552, 6.335, 16.228], [-3.823, 8.572, 16.166], [0.976, 5.391, 16.177], [-0.315, 7.6, 16.195], [-5.271, 3.281, 17.92], [-6.546, 5.539, 17.898], [3.724, 8.431, 17.914], [-1.73, 2.323, 17.91], [-3.023, 4.558, 17.922], [-4.32, 6.816, 17.905], [-5.597, 9.058, 17.892], [0.52, 3.598, 17.885], [-0.769, 5.844, 17.921], [-2.061, 8.105, 17.919], [-3.347, 10.338, 17.91], [1.474, 7.14, 17.912], [0.19, 9.379, 17.907], [-4.788, 5.05, 19.635], [-6.071, 7.3, 19.634], [0.039, 1.836, 19.633], [-1.246, 4.091, 19.634], [-2.546, 6.329, 19.627], [-3.83, 8.577, 19.622], [3.248, 6.655, 19.627], [1.0, 5.365, 19.627], [-0.293, 7.617, 19.635], [-1.576, 9.86, 19.635], [-7.039, 3.763, 19.627], [1.958, 8.902, 19.64], [-3.512, 2.796, 19.638], [-4.302, 6.82, 21.371], [-5.566, 9.072, 21.348], [0.522, 3.61, 21.35], [-0.773, 5.87, 21.364], [-2.082, 8.077, 21.352], [-3.329, 10.33, 21.364], [3.739, 8.406, 21.361], [1.482, 7.124, 21.348], [0.175, 9.368, 21.363], [-5.294, 3.278, 21.358], [-6.537, 5.531, 21.356], [-1.742, 2.333, 21.324], [-3.028, 4.581, 21.362]]}, "structure_relaxed_in_r2scan": {"lattice_angstrom": [[4.176, 8.351, 0.0], [-8.351, 4.176, 0.0], [-4.025, -1.471, 37.512]], "species": ["Cu", "Cu", "Cu", "Cu", "Cu", "Cu", "Cu", "Cu", "Cu", "Cu", "Cu", "Cu", "Cu", "Ga", "Cu", "Cu", "Ga", "Cu", "Cu", "Cu", "Ga", "Cu", "Ga", "Cu", "Cu", "Cu", "Ga", "Sb", "Sb", "Sb", "Sb", "Sb", "Ga", "Ga", "Ga", "Ga", "Ga", "As", "As", "As", "As", "As", "Ga", "Ga", "Ga", "Ga", "Ga", "Sb", "Sb", "Sb", "Sb", "Sb", "Ga", "Ga", "Ga", "Ga", "Ga", "As", "As", "As", "As", "As", "Ga", "Ga", "Ga", "Ga", "Ga", "Sb", "Sb", "Sb", "Sb", "Sb", "Ga", "Ga", "Ga", "Ga", "Ga", "As", "As", "As", "As", "As", "Ga", "Ga", "Ga", "Ga", "Ga", "Sb", "Sb", "Sb", "Sb", "Sb", "Ga", "Ga", "Ga", "Ga", "Ga", "As", "As", "As", "Ga", "As", "As", "Cu", "Ga", "Cu", "Cu", "Cu", "Ga", "Cu", "Cu", "Cu", "Ga", "Ga", "Cu", "Cu", "Ga", "Cu", "Cu", "Cu", "Cu", "Cu", "Cu", "Cu", "Cu", "Cu", "Cu", "Cu", "Cu", "Cu", "Cu", "Cu", "Cu", "Cu", "Cu", "Cu", "Cu", "Cu", "Cu", "Cu", "Cu", "Cu", "Cu", "Cu", "Cu", "Cu", "Cu", "Cu", "Cu", "Cu", "Cu", "Cu", "Cu", "Cu", "Cu", "Cu", "Cu", "Cu", "Cu", "Cu", "Cu", "Cu", "Cu", "Cu", "Cu", "Cu", "Cu", "Cu", "Cu", "Cu", "Cu", "Cu", "Cu", "Cu", "Cu", "Cu", "Cu", "Cu", "Cu", "Cu", "Cu", "Cu"], "cartesian_positions_angstrom": [[-6.509, 6.214, -14.48], [-4.278, 7.518, -14.479], [2.753, 5.601, -14.446], [0.492, 4.264, -14.465], [-3.286, 11.002, -14.458], [-0.465, 0.746, -14.412], [-0.763, 6.541, -14.437], [-2.998, 5.239, -14.395], [-1.735, 2.887, -14.393], [0.197, 10.051, -14.403], [-5.198, 3.931, -14.398], [-2.018, 8.83, -14.394], [1.474, 7.834, -14.36], [-6.07, 7.998, -12.743], [-4.717, 5.779, -12.67], [-3.841, 9.281, -12.686], [-6.964, 4.443, -12.76], [0.081, 2.45, -12.635], [3.329, 7.331, -12.735], [-3.476, 3.454, -12.653], [-1.248, 4.604, -12.667], [0.942, 5.998, -12.659], [-2.536, 7.105, -12.64], [-0.301, 8.318, -12.63], [1.957, 9.558, -12.489], [-1.604, 10.553, -12.492], [1.794, 7.608, -10.914], [0.15, 10.355, -10.521], [-4.038, 10.521, -10.341], [-0.516, 6.21, -10.352], [0.616, 2.139, -10.15], [-4.836, 6.222, -10.164], [-4.278, 8.398, -8.708], [-4.17, 4.086, -8.7], [-8.235, 4.197, -8.615], [-0.038, 8.376, -8.708], [0.046, 4.227, -8.619], [-6.201, 4.114, -7.209], [2.086, 4.25, -7.212], [2.105, 8.375, -7.324], [-2.084, 4.159, -7.311], [-2.141, 8.339, -7.331], [-2.093, 10.379, -5.885], [-6.255, 6.269, -5.901], [2.092, 6.333, -5.883], [-2.09, 2.09, -5.914], [-2.094, 6.254, -5.928], [-4.176, 2.088, -4.326], [-4.176, 6.264, -4.326], [-4.176, 10.439, -4.326], [0.0, 2.088, -4.326], [0.0, 6.264, -4.326], [-4.176, 4.176, -2.748], [-4.176, 8.351, -2.748], [0.0, 0.0, -2.748], [0.0, 4.176, -2.748], [0.0, 8.351, -2.748], [-6.264, 4.176, -1.374], [2.088, 4.176, -1.374], [2.088, 8.351, -1.374], [-2.088, 4.176, -1.374], [-2.088, 8.351, -1.374], [-2.088, 10.439, 0.0], [-6.264, 6.264, 0.0], [2.088, 6.264, 0.0], [-2.088, 2.088, 0.0], [-2.088, 6.264, 0.0], [-4.176, 2.088, 1.579], [-4.176, 6.264, 1.579], [-4.176, 10.439, 1.579], [0.0, 2.088, 1.579], [0.0, 6.264, 1.579], [-4.176, 4.176, 3.158], [-4.176, 8.351, 3.158], [0.0, 0.0, 3.158], [0.0, 4.176, 3.158], [0.0, 8.351, 3.158], [-6.264, 4.176, 4.531], [2.088, 4.176, 4.531], [2.088, 8.351, 4.531], [-2.088, 4.176, 4.531], [-2.088, 8.351, 4.531], [-2.056, 10.431, 5.906], [-6.258, 6.289, 5.893], [2.107, 6.245, 5.934], [-2.186, 2.081, 5.862], [-2.077, 6.268, 5.939], [-0.079, 2.05, 7.328], [-4.116, 10.382, 7.5], [0.026, 6.241, 7.541], [-4.186, 6.311, 7.522], [-0.02, 10.374, 7.564], [-0.323, 4.072, 8.978], [-4.336, 4.188, 9.047], [-4.166, 12.529, 8.958], [-3.882, 8.362, 9.198], [0.136, 8.28, 9.215], [-6.361, 4.661, 10.386], [-2.327, 4.493, 10.428], [2.263, 8.317, 10.478], [0.941, 2.78, 10.672], [-1.862, 8.372, 10.764], [-5.667, 8.889, 10.911], [-1.676, 2.277, 11.054], [-2.515, 6.331, 12.344], [3.124, 6.703, 12.473], [-3.839, 8.672, 12.62], [-4.778, 4.961, 12.694], [-7.101, 3.708, 12.619], [-1.56, 9.896, 12.624], [-0.296, 7.675, 12.702], [-1.226, 4.08, 12.697], [-3.486, 2.712, 12.717], [0.882, 5.496, 12.772], [1.961, 8.899, 12.759], [0.065, 1.863, 12.807], [-5.972, 7.216, 12.851], [-4.17, 6.782, 14.383], [-3.36, 10.353, 14.399], [-0.898, 5.903, 14.425], [-3.024, 4.546, 14.451], [-5.282, 3.238, 14.432], [-2.076, 8.146, 14.449], [3.729, 8.39, 14.435], [-5.569, 9.127, 14.463], [0.503, 3.658, 14.488], [1.49, 7.168, 14.486], [-6.539, 5.467, 14.494], [0.182, 9.351, 14.481], [-1.721, 2.309, 14.507], [-1.581, 9.869, 16.191], [-7.03, 3.748, 16.213], [3.262, 6.665, 16.204], [1.969, 8.906, 16.212], [-3.516, 2.794, 16.21], [-4.769, 5.035, 16.189], [-6.036, 7.303, 16.148], [0.044, 1.825, 16.192], [-1.262, 4.106, 16.193], [-2.553, 6.34, 16.224], [-3.819, 8.584, 16.175], [0.973, 5.395, 16.2], [-0.305, 7.612, 16.194], [-5.273, 3.282, 17.928], [-6.537, 5.546, 17.907], [3.73, 8.423, 17.916], [-1.729, 2.332, 17.919], [-3.017, 4.561, 17.926], [-4.315, 6.82, 17.911], [-5.594, 9.067, 17.894], [0.527, 3.6, 17.897], [-0.775, 5.858, 17.925], [-2.056, 8.101, 17.922], [-3.337, 10.338, 17.916], [1.485, 7.143, 17.92], [0.192, 9.378, 17.912], [-4.781, 5.052, 19.631], [-6.066, 7.308, 19.633], [0.042, 1.836, 19.62], [-1.236, 4.1, 19.628], [-2.546, 6.332, 19.633], [-3.825, 8.582, 19.616], [3.259, 6.657, 19.629], [1.0, 5.37, 19.622], [-0.288, 7.618, 19.634], [-1.572, 9.86, 19.634], [-7.037, 3.772, 19.619], [1.968, 8.91, 19.637], [-3.513, 2.8, 19.63], [-4.303, 6.828, 21.365], [-5.559, 9.077, 21.34], [0.525, 3.616, 21.345], [-0.771, 5.871, 21.361], [-2.075, 8.082, 21.341], [-3.313, 10.34, 21.365], [3.752, 8.413, 21.355], [1.493, 7.13, 21.339], [0.185, 9.367, 21.354], [-5.294, 3.276, 21.347], [-6.536, 5.544, 21.338], [-1.737, 2.346, 21.318], [-3.025, 4.584, 21.35]]}}], "notes_on_the_results": {"notes": ["at electron barriers under 0.19 eV the Fermi level is inside r²SCAN's own conduction band, whose electrons may hold the barrier up", "in 1 of its 4 cells the two crystals have mixed, so the interface isn't abrupt: the barrier there is that of the mixed layer found, and not of the contact's own crystal and face, and the interface energy includes the heat of that reaction, as far as this thin cell and short search let it go", "the search could add or remove atoms at the chemical potentials given, as if from a reservoir, and the interface energy includes what that gained; had the two crystals been their only source, with pure elements left over or the alloy's proportions shifted, the same cells would give 0.86 J/m², or less if those elements reacted in turn", "in cell 3 the thin contact has sheared, changed its structure or lost its order, as most atoms in its middle have left its crystal's sites, and the interface energy includes what that gained", "along (001) this ordered alloy is a stack of pure planes, and the search tried only three of each face's four endings, so which parent compound's layer meets the contact, and a surplus of up to a plane, may come from that limit or from only a slight preference"]}, "run_times": ["structure search with the learned potential PET-MAD, 8 runs (113 to 242 atoms): 592 to 1,412 s each on 16 vCPUs (AMD EPYC).", "r²SCAN relaxation in our DFT code, 2 runs (216 to 242 atoms): 245 to 339 s each on 60 vCPUs (Intel Xeon).", "r²SCAN single point in our DFT code (216 atoms): 864 s on 60 vCPUs (AMD EPYC).", "r²SCAN relaxation in our DFT code, 2 runs (113 to 182 atoms): 148 to 290 s each on 16 vCPUs (AMD EPYC).", "r²SCAN single point in our DFT code (113 atoms): 334 s on 16 vCPUs (AMD EPYC).", "r²SCAN single point in our DFT code, 2 runs (182 to 242 atoms): 317 to 336 s each on 60 vCPUs (AMD EPYC)."]}